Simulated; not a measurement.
{"formula": "KYGeCl6", "space_group": "P-31c", "property": "band gap under pressure", "method": {"name": "r²SCAN+rVV10, from cells of slightly less and more volume with the shape and atoms relaxed, at 0 K", "program": "dft", "known_error": "In our tests of r²SCAN on nine mostly stiff crystals without moments, the gap's dE/d ln V was on average 1.0 eV from the measured one and its dE/dP 7 meV per GPa, though a soft crystal's error per GPa can be many times that."}, "notes": ["The remaining notes are on the crystal's structure and ground state.", "The gap of a halide in r²SCAN+rVV10 is typically 25 to 35% too narrow, by our tests."], "values": {"gap_slope_with_pressure_meV_per_GPa": -64.9, "gap_slope_with_log_volume_eV": 1.06, "least_direct_gap_slope_with_log_volume_eV": 1.0, "hydrostatic_bulk_modulus_GPa": 16.3}, "structure": {"cell": {"a": 6.899, "c": 12.992}, "sites": [["K", "2b", 0, 0, 0], ["Y", "2c", "1/3", "2/3", 0.25], ["Ge", "2d", "2/3", "1/3", 0.25], ["Cl", "12i", 0.0023, 0.3701, 0.1348]], "relaxed_in": "r²SCAN+rVV10", "starting_structure": "a calculated one from the Alexandria database"}, "ground_state": {"method": "r²SCAN+rVV10", "program": "dft", "energy_above_hull_meV_per_atom": 41, "band_gap_eV": 4.45, "magnetic_order": "none"}, "notes_on_the_results": {"notes": ["With 2% less and more volume (steps of 0.02 in ln V), and the shape and atoms relaxed, the pressure changes by +0.35 and −0.30 GPa, which is a bulk modulus of 16.3 GPa. Each 1% of volume changes a by 0.08% and c by 0.84%.", "The r²SCAN+rVV10 gap changes by −22 meV when squeezed and by +20 meV when stretched, so dE/d ln V is 1.06 eV and dE/dP is −64.9 meV per GPa.", "The least direct gap changes by −21 meV when squeezed and by +19 meV when stretched, so its dE/d ln V is 1.00 eV and its dE/dP is −61.6 meV per GPa."]}, "run_times": {"this_property": ["r²SCAN+rVV10 relaxation in a fixed cell, 5 runs (18 atoms, 75 k-points): from 4 s (1 step) to 21 s (4 steps) on 16 vCPUs, summing to 64 s.", "r²SCAN+rVV10 single point with band energies, 3 runs (18 atoms, 32 k-points, bands at 22 k-points): 6 to 9 s each on 16 vCPUs (Intel Xeon), summing to 22 s.", "Together these used 23 vCPU-minutes."]}}